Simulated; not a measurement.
{"material": "amorphous SiO₂/largely crystalline HfO₂ with an oxide layer of 75% Sc and 25% Y", "family": "dipole layers between amorphous silica and largely crystalline hafnia", "design": {"dopant": "Y", "codopant": "Sc", "share": 75}, "added_cations_1e14_per_cm2": {"Sc": 5.44, "Y": 1.81}, "method": "Learned potentials made this structure. NEP89 quenched the two films, and PET-MAD relaxed them, and then, with every mass set to 25 u, melted the middle of the stack at 5000 K, held it at 3200 K for 4.5 ps, cooled it to 1400 K in 9 ps and then to 100 K, and relaxed it. r²SCAN at 500 eV (PAW, Γ point, dipole correction) then relaxed it for up to 12 steps, towards 0.12 eV/Å. Atoms tagged 0 stayed where the potentials put them, and those tagged 2 moved as one body. The undoped stacks' and crystalline oxides' values were calculated beforehand in the DFT code, with the same PAW files. A threshold shift is the vacuum step of a blank, which is the same stack with a layer of HfO₂, less this stack's.", "check_against_measurements": "This method missed its check: for six elements, differences between mean shifts were 0.32 V off, where 0.25 was allowed and predicting no change gives 0.44. That supports a large change's direction, and not its size. The other quantities are unchecked. Measured with Sc alone, in other stacks: −0.05 V for a whole film of its oxide, with fixed charge taken out (Adachi et al., ECS Transactions 11(4), 157, 2007). Measured with Y alone, in other stacks: −0.14 V for 0.1 nm of its oxide, and −0.22 V for 0.7 nm (Zheng et al., IEEE Transactions on Electron Devices, 2022).", "limits": "There is no silicon channel, gate metal or fixed charge, and the layer was put at the interface by hand. The potentials have no explicit long-range electrostatics. PET-MAD's energies favour large dipoles more than r²SCAN's do, so it probably exaggerates differences between layers. The slab's free faces can set its gap. The melt's height is fixed by an assumed volume for each oxide, which the added thickness mostly repeats.", "note": "This is one small glass. Its step scatters from glass to glass by 0.6 to 1.2 V, depending on the layer, so only the mean of many is a prediction. A state's shares are as the DFT code divides it among the atoms, and another division would give other shares.", "zero_of_the_shifts": "The blank only adds HfO₂ to HfO₂, which should shift nothing, yet its vacuum step lies 0.26 ± 0.05 V from that of the stack with no layer, for an unknown cause. So the zero of these shifts is unsure by about that much, and those from the blank were mostly more negative than the measured ones. This layer's mean shift is negative from the blank and positive from the stack with no layer, so the calculation doesn't show which way it moves a threshold.", "threshold_shift_of_all_cells_V": {"mean": -0.136, "standard_error": 0.066, "cells": 128, "mean_from_the_stack_with_no_layer": 0.129}, "r2SCAN": {"vacuum_step_hafnia_less_silica_eV": -1.626, "slab_gap_eV": 4.342, "highest_filled_state_shares": {"O": 0.95, "Si": 0.02, "Hf": 0.01, "Sc": 0.02, "Y": 0.01}, "lowest_empty_state_shares": {"O": 0.37, "Si": 0.01, "Hf": 0.38, "Sc": 0.25, "Y": 0.0}, "threshold_shift_V": 0.287, "largest_force_left_eV_per_angstrom": 0.091, "dopants": {"Sc": {"effective_coordination_number": 4.95, "oxygen_bond_angstrom": 2.09, "share_of_its_oxygens_on_Si": 0.55, "share_of_its_oxygens_on_Hf": 0.5}, "Y": {"effective_coordination_number": 5.22, "oxygen_bond_angstrom": 2.271, "share_of_its_oxygens_on_Si": 0.36, "share_of_its_oxygens_on_Hf": 0.45}}, "Si_O_Si_bridges": 41, "oxygens_on_one_Si": 14, "O_O_bonds": 0}, "structure_from_the_learned_potentials": {"cell_angstrom": [10.5, 10.5, 29.0], "elements": "O Si O O O O Si O O O Si O O O Si O O Si O Si O Si O O O Si O Si Si O Si Si O O O O Si O O O O O Si O O O O O Si Si Si Si O O O O O O O O Si O O Si Si Si O O Si O Si O Hf O O O Hf Hf Hf O O O Hf Hf O O O Hf Hf O O Hf O O O O Hf O O Hf Hf Hf O O O O O O Hf O Hf O O O O O Hf O Hf Hf O Hf O Hf O O O O O O Hf O Hf O O O O O Hf Hf O O O O O Sc O Sc O Sc O O O Sc O Sc Y O O O Y O Sc O", "tags": "10101111011001011011101010001011110111000010000100101010010000010110110022222221112212211212111112211222112221112121212121212121221122121211121111111111111111111111", "positions_angstrom": [[7.555, 2.18, 11.473], [9.276, 6.598, 8.98], [1.296, 10.23, 10.427], [2.996, 5.014, 5.263], [6.774, 4.548, 11.491], [8.502, 8.483, 12.486], [10.497, 5.183, 12.814], [0.184, 0.345, 12.771], [1.563, 6.036, 6.994], [8.752, 6.479, 10.477], [0.164, 0.64, 11.185], [9.256, 2.443, 7.548], [2.486, 1.594, 8.988], [6.94, 10.246, 11.258], [8.118, 1.306, 7.437], [9.27, 0.435, 10.399], [5.008, 2.755, 12.149], [5.619, 5.34, 8.534], [4.999, 7.039, 14.728], [2.744, 0.334, 9.978], [10.256, 3.816, 13.699], [3.418, 9.474, 7.517], [4.973, 9.407, 16.01], [8.483, 7.932, 8.462], [5.925, 9.188, 13.444], [4.455, 5.193, 5.966], [5.246, 6.572, 5.604], [1.819, 4.564, 6.33], [5.767, 8.457, 14.906], [4.248, 5.209, 7.624], [2.906, 3.894, 16.248], [1.097, 3.559, 10.426], [1.102, 6.277, 13.326], [0.392, 4.766, 11.266], [0.328, 7.123, 8.926], [6.591, 6.981, 11.87], [7.334, 9.688, 12.763], [2.705, 3.534, 10.787], [0.644, 3.569, 8.835], [4.739, 2.2, 7.68], [10.146, 8.079, 6.552], [4.772, 8.794, 6.941], [8.216, 6.963, 11.915], [6.522, 4.073, 8.015], [7.016, 1.912, 6.403], [3.622, 9.763, 9.12], [6.17, 6.789, 8.062], [3.444, 0.965, 11.282], [5.922, 2.996, 6.924], [5.887, 7.631, 6.689], [7.722, 0.926, 10.439], [8.675, 8.676, 7.036], [1.693, 2.841, 16.011], [8.685, 10.321, 7.085], [0.514, 2.208, 11.093], [0.257, 4.085, 6.227], [2.465, 3.141, 6.852], [9.032, 5.967, 12.911], [2.119, 8.528, 7.37], [7.323, 1.287, 8.851], [10.026, 3.853, 7.681], [3.101, 0.407, 6.784], [5.366, 3.873, 5.664], [5.634, 5.697, 11.554], [0.922, 7.451, 7.433], [6.564, 3.174, 12.283], [6.837, 3.608, 13.854], [9.201, 5.213, 8.081], [3.425, 2.502, 11.879], [5.081, 5.591, 10.035], [3.167, 1.871, 7.532], [7.318, 8.254, 6.198], [9.727, 2.298, 22.207], [8.372, 9.302, 23.668], [3.121, 5.798, 23.678], [8.371, 5.798, 23.669], [9.74, 5.797, 22.201], [7.07, 4.046, 23.307], [9.739, 9.3, 22.199], [3.185, 5.07, 15.157], [7.09, 2.469, 19.176], [6.944, 9.342, 19.851], [1.825, 7.548, 23.308], [7.076, 7.549, 23.299], [10.002, 3.868, 18.19], [8.313, 0.562, 21.717], [5.922, 2.3, 23.736], [0.435, 2.081, 17.499], [8.091, 7.575, 19.628], [3.063, 4.041, 21.726], [1.81, 2.383, 19.077], [1.817, 0.55, 23.315], [7.131, 5.595, 19.448], [4.231, 9.367, 20.009], [9.574, 5.781, 20.042], [6.741, 7.641, 18.042], [5.473, 9.322, 18.342], [0.669, 2.298, 23.737], [5.592, 4.046, 21.923], [5.72, 2.23, 17.579], [3.153, 3.99, 19.578], [4.487, 5.799, 22.205], [0.344, 4.046, 21.924], [5.932, 5.804, 23.727], [2.351, 8.296, 14.88], [1.701, 0.297, 14.849], [3.076, 7.551, 21.723], [5.591, 0.552, 21.923], [4.475, 2.3, 22.214], [6.847, 0.297, 17.808], [2.874, 0.613, 19.502], [4.244, 5.856, 20.063], [5.933, 9.297, 23.729], [8.047, 0.167, 13.821], [5.602, 7.55, 21.911], [1.734, 5.735, 19.833], [7.07, 0.551, 23.306], [9.42, 2.214, 20.17], [4.487, 9.3, 22.207], [0.194, 9.22, 18.153], [3.113, 2.301, 23.696], [2.789, 7.595, 19.602], [8.314, 4.04, 21.719], [8.459, 3.926, 19.63], [0.68, 5.802, 23.731], [1.7, 9.364, 19.721], [3.121, 9.302, 23.679], [4.106, 2.226, 20.149], [0.343, 0.553, 21.924], [3.062, 0.562, 21.728], [5.475, 5.924, 18.33], [4.198, 7.6, 18.128], [1.818, 4.046, 23.314], [8.364, 2.3, 23.686], [4.263, 0.588, 17.955], [0.354, 7.549, 21.914], [2.399, 4.647, 17.641], [8.327, 7.551, 21.714], [8.113, 0.602, 19.554], [0.395, 5.77, 18.396], [1.606, 0.214, 17.605], [0.679, 9.296, 23.73], [9.47, 9.235, 19.9], [1.398, 7.53, 17.986], [9.812, 1.975, 15.712], [5.286, 4.852, 14.82], [9.362, 7.316, 18.028], [0.945, 2.019, 14.076], [4.894, 3.971, 18.454], [7.963, 6.778, 16.474], [9.524, 0.617, 18.066], [10.018, 9.288, 16.16], [4.524, 5.55, 12.721], [2.912, 9.898, 16.0], [9.045, 5.267, 15.971], [2.996, 6.628, 13.943], [8.248, 0.312, 15.967], [6.254, 5.473, 16.483], [4.376, 3.155, 16.137], [7.164, 2.423, 16.28], [0.408, 9.127, 14.181], [2.602, 2.599, 13.245], [8.604, 3.598, 15.106], [7.31, 8.348, 15.446]]}, "structure_after_r2SCAN": {"cell_angstrom": [10.5, 10.5, 29.0], "elements": "O Si O O O O Si O O O Si O O O Si O O Si O Si O Si O O O Si O Si Si O Si Si O O O O Si O O O O O Si O O O O O Si Si Si Si O O O O O O O O Si O O Si Si Si O O Si O Si O Hf O O O Hf Hf Hf O O O Hf Hf O O O Hf Hf O O Hf O O O O Hf O O Hf Hf Hf O O O O O O Hf O Hf O O O O O Hf O Hf Hf O Hf O Hf O O O O O O Hf O Hf O O O O O Hf Hf O O O O O Sc O Sc O Sc O O O Sc O Sc Y O O O Y O Sc O", "tags": "10101111011001011011101010001011110111000010000100101010010000010110110022222221112212211212111112211222112221112121212121212121221122121211121111111111111111111111", "positions_angstrom": [[7.634, 1.898, 11.453], [9.276, 6.598, 8.98], [1.277, 10.12, 10.288], [2.996, 5.014, 5.263], [6.662, 4.179, 11.212], [8.41, 8.328, 12.314], [10.518, 4.989, 12.822], [0.048, 0.043, 12.603], [1.563, 6.036, 6.994], [8.737, 6.342, 10.45], [0.102, 0.453, 11.051], [9.256, 2.443, 7.548], [2.486, 1.594, 8.988], [6.843, 10.02, 11.009], [8.118, 1.306, 7.437], [9.245, 0.223, 10.222], [5.034, 2.482, 12.238], [5.619, 5.34, 8.534], [5.096, 6.585, 14.576], [2.71, 0.298, 9.943], [10.262, 3.606, 13.652], [3.418, 9.474, 7.517], [5.073, 8.963, 15.729], [8.483, 7.932, 8.462], [5.794, 8.791, 13.141], [4.455, 5.193, 5.966], [5.246, 6.572, 5.604], [1.819, 4.564, 6.33], [5.809, 8.035, 14.598], [4.248, 5.209, 7.624], [2.963, 3.318, 15.875], [1.104, 3.42, 10.414], [1.108, 6.108, 13.32], [0.396, 4.61, 11.272], [0.328, 7.123, 8.926], [6.633, 6.564, 11.998], [7.168, 9.455, 12.524], [2.714, 3.403, 10.796], [0.644, 3.569, 8.835], [4.739, 2.2, 7.68], [10.146, 8.079, 6.552], [4.772, 8.794, 6.941], [8.224, 6.764, 11.908], [6.522, 4.073, 8.015], [7.016, 1.912, 6.403], [3.622, 9.763, 9.12], [6.17, 6.789, 8.062], [3.385, 0.843, 11.285], [5.922, 2.996, 6.924], [5.887, 7.631, 6.689], [7.71, 0.724, 10.341], [8.675, 8.676, 7.036], [1.725, 2.28, 15.725], [8.685, 10.321, 7.085], [0.491, 2.037, 11.044], [0.257, 4.085, 6.227], [2.465, 3.141, 6.852], [9.08, 5.835, 12.929], [2.119, 8.528, 7.37], [7.323, 1.287, 8.851], [10.026, 3.853, 7.681], [3.101, 0.407, 6.784], [5.366, 3.873, 5.664], [5.635, 5.402, 11.482], [0.922, 7.451, 7.433], [6.611, 2.894, 12.173], [7.013, 3.412, 13.674], [9.201, 5.213, 8.081], [3.432, 2.368, 11.891], [5.049, 5.611, 10.006], [3.167, 1.871, 7.532], [7.318, 8.254, 6.198], [9.739, 1.708, 21.765], [8.384, 8.712, 23.226], [3.134, 5.208, 23.236], [8.384, 5.208, 23.227], [9.752, 5.207, 21.758], [7.083, 3.456, 22.864], [9.752, 8.71, 21.757], [3.274, 4.611, 14.942], [7.074, 1.895, 18.856], [6.95, 8.768, 19.443], [1.837, 6.958, 22.865], [7.089, 6.959, 22.857], [9.981, 3.23, 17.809], [8.326, -0.028, 21.275], [5.934, 1.71, 23.293], [0.466, 1.516, 17.197], [8.091, 7.038, 19.222], [3.076, 3.451, 21.284], [1.808, 1.799, 18.752], [1.83, -0.04, 22.872], [7.128, 5.066, 19.073], [4.251, 8.828, 19.573], [9.564, 5.217, 19.563], [6.777, 7.104, 17.588], [5.487, 8.76, 17.926], [0.682, 1.708, 23.295], [5.605, 3.456, 21.48], [5.74, 1.682, 17.244], [3.15, 3.437, 19.144], [4.5, 5.209, 21.763], [0.356, 3.456, 21.482], [5.944, 5.214, 23.285], [2.565, 7.988, 14.66], [1.812, -0.072, 14.434], [3.088, 6.961, 21.281], [5.604, -0.038, 21.481], [4.488, 1.71, 21.772], [6.866, -0.233, 17.431], [2.896, 0.023, 19.101], [4.254, 5.278, 19.627], [5.945, 8.707, 23.287], [7.699, 0.03, 13.569], [5.615, 6.96, 21.469], [1.705, 5.135, 19.335], [7.083, -0.039, 22.864], [9.434, 1.629, 19.738], [4.499, 8.71, 21.765], [0.239, 8.655, 17.754], [3.126, 1.711, 23.253], [2.765, 6.93, 19.137], [8.327, 3.45, 21.276], [8.449, 3.346, 19.217], [0.693, 5.212, 23.289], [1.719, 8.743, 19.285], [3.133, 8.712, 23.237], [4.153, 1.644, 19.69], [0.356, -0.037, 21.482], [3.075, -0.028, 21.286], [5.537, 5.367, 17.908], [4.238, 7.006, 17.72], [1.831, 3.456, 22.872], [8.376, 1.71, 23.244], [4.25, 0.045, 17.515], [0.366, 6.959, 21.472], [2.46, 4.039, 17.269], [8.339, 6.961, 21.271], [8.134, 0.026, 19.15], [0.271, 5.229, 17.841], [1.646, -0.326, 17.223], [0.692, 8.706, 23.288], [9.489, 8.697, 19.52], [1.39, 6.933, 17.523], [9.831, 1.529, 15.376], [5.36, 4.387, 14.56], [9.369, 6.917, 17.647], [0.892, 1.646, 13.835], [4.948, 3.437, 18.027], [8.078, 6.401, 16.067], [9.554, 0.033, 17.666], [10.083, 8.778, 15.72], [4.507, 5.157, 12.598], [3.056, 9.672, 15.667], [9.434, 4.931, 16.003], [3.096, 6.259, 13.857], [8.289, -0.16, 15.602], [6.538, 4.909, 16.105], [4.424, 2.565, 15.736], [7.255, 1.994, 16.053], [0.624, 8.669, 13.857], [2.569, 2.481, 13.217], [8.686, 3.253, 15.085], [7.386, 7.972, 15.038]]}, "run_times": ["melt and quench of 2 cells with the learned potential PET-MAD, 64 runs (164 atoms): 3,015 to 5,520 s each on 4 vCPUs (AMD EPYC, Intel Xeon).", "r²SCAN relaxation, 128 runs (164 atoms): 101 to 997 s each on 16 vCPUs (AMD EPYC, Intel Xeon).", "HSE06 single point, 4 runs (164 atoms): 421 to 898 s each on 16 vCPUs (AMD EPYC, Intel Xeon)."]}